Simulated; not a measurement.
{"formula": "SrGeMoO5", "space_group": "C2/c", "property": "band gap", "method": {"name": "HSE06, without phonons or spin–orbit coupling", "program": "dft", "known_error": "In our one test on a magnet of a 4d or 5d metal HSE06's gap was about 2 eV wider than the measured one, and in 44 magnetic insulators of 3d metals it missed by 0.7 eV on average."}, "notes": ["Those differ slightly, which adds to the error of any difference between the runs, and can by itself fail a check.", "Whether the gap is direct is judged in the zone of the magnetic cell, which is twice as large as the crystal's primitive cell and folds its bands.", "An atomic sphere holds only a third to three quarters of a 4d or 5d ion's spin.", "The remaining notes are on the crystal's structure and ground state.", "The gap in r²SCAN+U may be too narrow, but a U on Mo or W can also open a gap in a crystal that is really a metal.", "r²SCAN+U can choose the wrong magnetic order, or give one to a crystal that really has none."], "caution": "Some of these results are doubtful; see the notes after them.", "structure": {"cell": {"a": 6.908, "b": 9.26, "c": 7.365, "beta": 114.06}, "sites": [["Sr", "4e", 0, 0.3316, 0.25], ["Ge", "4e", 0, 0.6861, 0.25], ["Mo", "4a", 0, 0, 0], ["O", "4e", 0, 0.0599, 0.25], ["O", "8f", 0.1027, 0.2111, 0.609], ["O", "8f", 0.188, 0.4335, 0.9153]], "relaxed_in": "r²SCAN+U (U = 2.7 eV on Mo)", "starting_structure": "a calculated one from the Alexandria database"}, "values": {"band_gap_eV": 1.27, "gap_type": "indirect, but nearly direct", "least_direct_gap_eV": 1.29, "sizes_of_the_largest_moments_within_atomic_spheres_μB": {"Mo": 1.05}}, "ground_state": {"method": "r²SCAN+U", "program": "dft", "energy_above_hull_meV_per_atom": 0, "band_gap_eV": 1.02, "magnetic_order": "antiferromagnetic"}, "notes_on_the_results": {"notes": ["HSE06 can hold up moments and open a false gap in a compound of a 4d or 5d metal that is really a metal, as many ruthenates and molybdates are."]}, "run_times": {"this_property": ["HSE06 single point with band energies (32 atoms, 3×3×3 k-mesh, bands at 10 k-points, spin-polarised): 2.6 min on 16 vCPUs (AMD EPYC).", "PBEsol+U single point, 2 runs (32 atoms, 8 k-points, spin-polarised): 15 to 16 s each on 4 vCPUs (AMD EPYC).", "PBEsol+U search for the lowest filling of the orbitals (32 atoms, 8 k-points, spin-polarised, light settings): 2.0 min on 4 vCPUs (AMD EPYC).", "HSE06 single point with band energies (32 atoms, 3×3×3 k-mesh, bands at 10 k-points, spin-polarised): 8.9 min on 32 vCPUs (AMD EPYC).", "Together these used 5.6 vCPU-hours."]}}